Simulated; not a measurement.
{"material": "amorphous SiO₂/largely crystalline HfO₂ with an oxide layer of 75% Lu and 25% Ca", "family": "dipole layers between amorphous silica and largely crystalline hafnia", "design": {"dopant": "Ca", "codopant": "Lu", "share": 75}, "added_cations_1e14_per_cm2": {"Ca": 1.81, "Lu": 5.44}, "method": "Learned potentials made this structure. NEP89 quenched the two films, and PET-MAD relaxed them, and then, with every mass set to 25 u, melted the middle of the stack at 5000 K, held it at 3200 K for 4.5 ps, cooled it to 1400 K in 9 ps and then to 100 K, and relaxed it. r²SCAN at 500 eV (PAW, Γ point, dipole correction) then relaxed it for up to 12 steps, towards 0.12 eV/Å. Atoms tagged 0 stayed where the potentials put them, and those tagged 2 moved as one body. The undoped stacks' and crystalline oxides' values were calculated beforehand in the DFT code, with the same PAW files. A threshold shift is the vacuum step of a blank, which is the same stack with a layer of HfO₂, less this stack's.", "check_against_measurements": "This method missed its check: for six elements, differences between mean shifts were 0.32 V off, where 0.25 was allowed and predicting no change gives 0.44. That supports a large change's direction, and not its size. The other quantities are unchecked. No measured shift was compared for Ca. No measured shift was compared for Lu.", "limits": "There is no silicon channel, gate metal or fixed charge, and the layer was put at the interface by hand. The potentials have no explicit long-range electrostatics. PET-MAD's energies favour large dipoles more than r²SCAN's do, so it probably exaggerates differences between layers. The slab's free faces can set its gap. The melt's height is fixed by an assumed volume for each oxide, which the added thickness mostly repeats.", "note": "This is one small glass. Its step scatters from glass to glass by 0.6 to 1.2 V, depending on the layer, so only the mean of many is a prediction. A state's shares are as the DFT code divides it among the atoms, and another division would give other shares.", "zero_of_the_shifts": "The blank only adds HfO₂ to HfO₂, which should shift nothing, yet its vacuum step lies 0.26 ± 0.05 V from that of the stack with no layer, for an unknown cause. So the zero of these shifts is unsure by about that much, and those from the blank were mostly more negative than the measured ones.", "threshold_shift_of_all_cells_V": {"mean": -0.442, "standard_error": 0.078, "cells": 128, "mean_from_the_stack_with_no_layer": -0.178}, "r2SCAN": {"vacuum_step_hafnia_less_silica_eV": -2.304, "slab_gap_eV": 3.133, "highest_filled_state_shares": {"O": 0.94, "Si": 0.04, "Hf": 0.0, "Lu": 0.0, "Ca": 0.02}, "lowest_empty_state_shares": {"O": 0.39, "Si": 0.0, "Hf": 0.61, "Lu": 0.0, "Ca": 0.0}, "threshold_shift_V": 1.288, "largest_force_left_eV_per_angstrom": 0.114, "dopants": {"Ca": {"effective_coordination_number": 4.24, "oxygen_bond_angstrom": 2.296, "share_of_its_oxygens_on_Si": 0.67, "share_of_its_oxygens_on_Hf": 0.33}, "Lu": {"effective_coordination_number": 4.86, "oxygen_bond_angstrom": 2.182, "share_of_its_oxygens_on_Si": 0.52, "share_of_its_oxygens_on_Hf": 0.43}}, "Si_O_Si_bridges": 42, "oxygens_on_one_Si": 12, "O_O_bonds": 0}, "structure_from_the_learned_potentials": {"cell_angstrom": [10.5, 10.5, 29.0], "elements": "O Si O O O Si Si Si Si O O Si O O O O Si O O O O O O Si O Si O O O O O Si O O O O Si O O Si O O Si O Si Si O O O Si Si Si Si O Si Si O Si O O O Si Si O O O O O O O O O O Hf O O O Hf Hf Hf O O O Hf O O O O Hf Hf Hf Hf O Hf Hf O O O O O Hf Hf O O O Hf Hf Hf O O O O O O O Hf O O O O O O O Hf O O Hf Hf Hf O O Hf O O O O Hf O O O O O O Hf Lu Lu Ca O O O Lu Ca O O O Lu O Lu O Lu O O O", "tags": "1001110111111100000110001101011101111010101110000101000111010000011100012222111221212111111121221122212122212222111211122112121221112211221122121111111111111111111", "positions_angstrom": [[9.683, 10.02, 11.935], [4.524, 10.298, 5.847], [1.972, 4.996, 6.393], [3.657, 0.221, 9.801], [4.102, 2.58, 14.491], [5.493, 2.064, 15.152], [3.104, 3.962, 6.963], [1.014, 3.383, 11.999], [6.479, 7.884, 10.163], [10.024, 6.806, 10.76], [1.949, 3.795, 10.734], [2.59, 8.004, 12.516], [4.273, 0.615, 12.51], [7.499, 0.913, 12.001], [4.598, 0.019, 7.485], [3.506, 0.895, 5.184], [0.924, 6.164, 6.858], [7.426, 4.479, 6.24], [9.435, 8.549, 8.557], [1.845, 2.963, 13.365], [7.137, 6.669, 9.233], [1.912, 10.171, 6.788], [0.801, 6.593, 8.427], [9.848, 1.529, 6.191], [3.426, 7.759, 13.845], [0.29, 6.359, 12.148], [3.828, 8.836, 5.623], [10.269, 6.942, 13.602], [4.62, 3.964, 6.296], [9.308, 0.255, 14.636], [0.869, 8.876, 10.155], [0.03, 7.657, 9.424], [3.237, 8.404, 8.141], [4.166, 5.311, 10.791], [5.856, 7.127, 11.452], [5.419, 5.176, 13.167], [0.717, 9.801, 11.484], [7.57, 10.186, 7.44], [7.574, 8.878, 10.843], [2.565, 8.672, 6.667], [10.316, 2.354, 11.86], [9.697, 3.078, 6.598], [3.358, 0.046, 11.377], [3.389, 8.878, 11.457], [5.546, 5.544, 11.602], [2.15, 1.126, 6.067], [9.974, 0.565, 7.504], [9.91, 5.659, 6.474], [6.497, 2.114, 6.827], [3.454, 4.03, 10.02], [7.138, 0.727, 6.257], [8.253, 10.313, 11.136], [8.919, 4.444, 6.946], [8.658, 4.427, 8.564], [4.135, 9.626, 8.77], [7.24, 5.017, 9.286], [5.44, 8.803, 9.356], [2.632, 3.27, 14.738], [6.092, 4.233, 8.442], [1.88, 6.684, 11.939], [2.488, 2.455, 6.962], [8.942, 10.105, 8.322], [6.124, 3.7, 6.899], [1.508, 7.546, 6.184], [8.492, 1.073, 5.412], [6.822, 4.694, 10.868], [8.715, 0.385, 9.704], [0.237, 4.786, 12.494], [3.309, 4.565, 8.428], [6.03, 0.002, 5.311], [0.724, 1.404, 5.334], [4.351, 2.774, 10.313], [3.584, 2.672, 21.998], [5.334, 3.788, 22.28], [0.088, 5.199, 21.798], [5.328, 5.159, 23.748], [8.715, 5.643, 16.099], [7.101, 10.197, 19.692], [7.094, 5.414, 19.587], [7.087, 1.206, 23.389], [7.085, 10.449, 21.807], [6.925, 9.342, 17.891], [1.833, 10.409, 23.761], [5.177, 2.882, 18.495], [7.082, 7.923, 21.99], [5.35, 4.016, 20.132], [1.885, 9.596, 19.991], [1.619, 6.638, 19.594], [1.723, 8.031, 17.709], [3.747, 10.432, 19.576], [0.122, 5.334, 19.728], [1.848, 2.947, 18.107], [3.573, 5.199, 21.798], [9.076, 2.639, 18.617], [8.838, 3.787, 22.282], [8.831, 5.162, 23.75], [8.654, 1.038, 19.664], [6.804, 2.526, 14.282], [8.84, 10.41, 23.759], [5.335, 10.41, 23.762], [5.332, 9.04, 22.29], [3.449, 5.581, 19.593], [3.581, 10.448, 21.806], [8.343, 1.87, 16.926], [0.087, 2.672, 22.0], [3.578, 6.45, 23.383], [1.835, 3.79, 22.286], [10.426, 10.252, 19.644], [0.086, 10.45, 21.802], [0.081, 7.924, 21.993], [5.338, 2.352, 23.809], [1.827, 7.603, 23.813], [8.787, 9.133, 20.236], [5.609, 2.999, 16.492], [5.315, 9.172, 20.128], [3.586, 1.203, 23.389], [7.218, 3.823, 18.294], [8.896, 3.984, 20.204], [8.978, 6.408, 19.325], [1.837, 2.352, 23.816], [5.332, 7.6, 23.811], [0.443, 6.678, 16.873], [5.689, 1.134, 19.321], [7.08, 6.453, 23.378], [0.051, 4.052, 18.084], [7.077, 5.198, 21.794], [5.305, 7.824, 17.976], [8.833, 9.04, 22.286], [0.087, 1.201, 23.39], [8.711, 8.547, 15.909], [1.692, 8.961, 15.941], [8.905, 7.201, 17.333], [7.089, 2.673, 21.995], [8.828, 7.602, 23.81], [10.407, 8.891, 18.2], [1.833, 4.021, 20.08], [1.83, 9.04, 22.286], [3.58, 7.923, 21.999], [3.336, 1.701, 18.717], [3.57, 4.176, 18.129], [1.831, 5.16, 23.76], [8.836, 2.353, 23.816], [5.29, 6.495, 19.68], [0.081, 6.454, 23.383], [7.726, 10.449, 16.082], [8.971, 1.896, 13.378], [3.872, 9.499, 15.364], [0.454, 1.518, 18.689], [1.97, 2.699, 16.118], [1.763, 0.508, 11.436], [0.06, 5.26, 15.05], [5.613, 2.274, 11.972], [5.64, 0.494, 15.503], [9.436, 3.513, 14.711], [3.446, 6.844, 17.939], [7.744, 3.75, 15.945], [5.128, 7.636, 16.0], [4.33, 6.136, 14.718], [3.749, 9.389, 17.888], [10.427, 8.951, 14.7], [1.271, 8.997, 12.855], [6.968, 6.596, 17.873], [2.593, 4.9, 14.943]]}, "structure_after_r2SCAN": {"cell_angstrom": [10.5, 10.5, 29.0], "elements": "O Si O O O Si Si Si Si O O Si O O O O Si O O O O O O Si O Si O O O O O Si O O O O Si O O Si O O Si O Si Si O O O Si Si Si Si O Si Si O Si O O O Si Si O O O O O O O O O O Hf O O O Hf Hf Hf O O O Hf O O O O Hf Hf Hf Hf O Hf Hf O O O O O Hf Hf O O O Hf Hf Hf O O O O O O O Hf O O O O O O O Hf O O Hf Hf Hf O O Hf O O O O Hf O O O O O O Hf Lu Lu Ca O O O Lu Ca O O O Lu O Lu O Lu O O O", "tags": "1001110111111100000110001101011101111010101110000101000111010000011100012222111221212111111121221122212122212222111211122112121221112211221122121111111111111111111", "positions_angstrom": [[9.698, 9.974, 11.897], [4.524, 10.298, 5.847], [1.972, 4.996, 6.393], [3.622, 0.211, 9.789], [4.078, 2.589, 14.178], [5.419, 1.998, 14.88], [3.104, 3.962, 6.963], [0.924, 3.31, 11.815], [6.461, 7.847, 10.143], [9.943, 6.775, 10.692], [1.898, 3.77, 10.613], [2.567, 7.879, 12.395], [4.316, 0.508, 12.474], [7.468, 0.772, 11.983], [4.598, 0.019, 7.485], [3.506, 0.895, 5.184], [0.924, 6.164, 6.858], [7.426, 4.479, 6.24], [9.435, 8.549, 8.557], [1.724, 2.782, 13.158], [7.112, 6.651, 9.2], [1.912, 10.171, 6.788], [0.801, 6.593, 8.427], [9.848, 1.529, 6.191], [3.371, 7.541, 13.72], [0.24, 6.285, 12.037], [3.828, 8.836, 5.623], [10.248, 6.863, 13.491], [4.62, 3.964, 6.296], [9.328, 0.154, 14.529], [0.876, 8.838, 10.125], [0.012, 7.642, 9.4], [3.237, 8.404, 8.141], [4.149, 5.237, 10.831], [5.822, 7.087, 11.421], [5.464, 5.132, 13.163], [0.731, 9.75, 11.452], [7.57, 10.186, 7.44], [7.611, 8.772, 10.826], [2.565, 8.672, 6.667], [10.2, 2.33, 11.605], [9.697, 3.078, 6.598], [3.356, -0.024, 11.36], [3.383, 8.807, 11.395], [5.55, 5.5, 11.594], [2.15, 1.126, 6.067], [9.974, 0.565, 7.504], [9.91, 5.659, 6.474], [6.497, 2.114, 6.827], [3.43, 4.001, 9.991], [7.138, 0.727, 6.257], [8.254, 10.214, 11.106], [8.919, 4.444, 6.946], [8.658, 4.427, 8.564], [4.135, 9.626, 8.77], [7.243, 5.01, 9.273], [5.447, 8.824, 9.373], [2.555, 3.103, 14.492], [6.092, 4.233, 8.442], [1.815, 6.615, 11.762], [2.488, 2.455, 6.962], [8.942, 10.105, 8.322], [6.124, 3.7, 6.899], [1.508, 7.546, 6.184], [8.492, 1.073, 5.412], [6.828, 4.669, 10.855], [8.684, 0.36, 9.704], [0.195, 4.711, 12.389], [3.309, 4.565, 8.428], [6.03, 0.002, 5.311], [0.724, 1.404, 5.334], [4.31, 2.728, 10.245], [3.546, 2.38, 21.688], [5.296, 3.497, 21.969], [0.05, 4.907, 21.487], [5.29, 4.868, 23.438], [8.668, 5.52, 15.886], [7.072, 10.015, 19.395], [7.078, 5.206, 19.311], [7.049, 0.914, 23.079], [7.047, 10.157, 21.497], [6.848, 9.214, 17.596], [1.795, 10.117, 23.451], [5.127, 2.653, 18.203], [7.044, 7.631, 21.68], [5.28, 3.764, 19.837], [1.85, 9.316, 19.648], [1.623, 6.367, 19.36], [1.731, 7.848, 17.536], [3.732, 10.219, 19.3], [0.106, 5.073, 19.408], [1.808, 2.674, 17.802], [3.535, 4.908, 21.488], [9.047, 2.393, 18.305], [8.8, 3.495, 21.972], [8.793, 4.87, 23.439], [8.636, 0.822, 19.408], [6.76, 2.432, 14.047], [8.802, 10.118, 23.449], [5.297, 10.118, 23.452], [5.294, 8.748, 21.979], [3.431, 5.311, 19.299], [3.543, 10.156, 21.495], [8.162, 1.659, 16.696], [0.049, 2.38, 21.69], [3.54, 6.159, 23.073], [1.797, 3.498, 21.976], [10.377, 10.023, 19.352], [0.048, 10.158, 21.491], [0.043, 7.632, 21.683], [5.3, 2.06, 23.498], [1.789, 7.311, 23.502], [8.728, 8.889, 19.926], [5.524, 2.937, 16.218], [5.298, 8.924, 19.823], [3.548, 0.911, 23.079], [7.179, 3.65, 18.022], [8.889, 3.709, 19.902], [8.967, 6.161, 19.104], [1.799, 2.06, 23.506], [5.294, 7.308, 23.501], [0.435, 6.472, 16.714], [5.626, 0.925, 19.091], [7.042, 6.161, 23.068], [0.026, 3.8, 17.753], [7.039, 4.906, 21.483], [5.282, 7.64, 17.762], [8.795, 8.748, 21.975], [0.049, 0.909, 23.079], [8.649, 8.378, 15.687], [1.698, 8.798, 15.801], [8.898, 7.059, 17.123], [7.051, 2.381, 21.685], [8.79, 7.31, 23.5], [10.345, 8.672, 17.927], [1.786, 3.728, 19.78], [1.792, 8.748, 21.976], [3.542, 7.631, 21.689], [3.305, 1.459, 18.42], [3.514, 3.93, 17.827], [1.793, 4.868, 23.449], [8.798, 2.061, 23.506], [5.245, 6.243, 19.419], [0.043, 6.162, 23.072], [7.608, 10.273, 15.772], [9.002, 1.781, 13.239], [3.85, 9.352, 15.149], [0.401, 1.258, 18.363], [1.996, 2.371, 15.837], [1.771, 0.459, 11.453], [0.04, 5.122, 14.879], [5.651, 2.162, 11.782], [5.518, 0.439, 15.289], [9.426, 3.35, 14.604], [3.433, 6.6, 17.636], [7.672, 3.648, 15.718], [5.14, 7.518, 15.789], [4.251, 5.941, 14.679], [3.722, 9.17, 17.641], [10.419, 8.841, 14.59], [1.286, 8.902, 12.79], [6.968, 6.471, 17.683], [2.433, 4.714, 14.78]]}, "run_times": ["melt and quench of 2 cells with the learned potential PET-MAD, 64 runs (163 atoms): 2,431 to 6,362 s each on 4 vCPUs (AMD EPYC, Intel Xeon).", "r²SCAN relaxation, 128 runs (163 atoms): 152 to 1,458 s each on 16 vCPUs (AMD EPYC, Intel Xeon).", "HSE06 single point, 4 runs (163 atoms): 861 to 1,273 s each on 16 vCPUs (AMD EPYC, Intel Xeon)."]}